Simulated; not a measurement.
{"formula": "Yb2Ni12P7", "space_group": "P-6", "property": "electric field gradients and quadrupole couplings", "method": {"name": "r²SCAN", "program": "our DFT code", "known_error": "In our tests on 74 crystals, 83 quadrupole couplings of various elements lay typically 10% from the measured ones, and within 25% four times in five, though small ones can be far off."}, "notes": ["The gradients are for atoms at rest. Vzz is the tensor's principal value of largest size. A coupling is the size of eQVzz/h, for the isotope's tabulated quadrupole moment Q (Stone, IAEA, INDC(NDS)-0833, 2021). A site's number counts its element's sites in the structure's order.", "Spin–orbit coupling is left out, which can move the gradients at and beside Yb. In our tests it moved some heavy elements' by next to nothing, and Bi's in Bi₂Se₃ by over half.", "The gradient at Ni1, Ni2, Ni3 and Ni4 is less sure than the known error says. In our repeats of gradients over 0.3 × 10²¹ V/m² that passed our other checks, our DFT code's and VASP's sizes differed by over a quarter at 17 of 48 sites of Ni and 12 of 44 of Ir, against 4% of all others.", "The remaining notes are on the crystal's structure and ground state.", "r²SCAN binds trivalent Yb too weakly, by about 0.6 eV for each Yb atom beyond its usual error, and divalent YbCl₂ by 0.4, in our tests against measurement. It also puts Yb's filled 4f levels too high, which narrows the gap of a compound of divalent Yb or closes it."], "caution": "Some of these results are doubtful; see the notes after them.", "structure": {"cell": {"a": 8.985, "c": 3.629}, "sites": [["Yb", "1a", 0, 0, 0], ["Yb", "1d", "1/3", "2/3", 0.5], ["Ni", "3j", 0.0981, 0.3921, 0], ["Ni", "3j", 0.3925, 0.2136, 0], ["Ni", "3k", 0.0483, 0.7636, 0.5], ["Ni", "3k", 0.544, 0.1187, 0.5], ["P", "1e", "2/3", "1/3", 0], ["P", "3j", 0.0773, 0.6292, 0], ["P", "3k", 0.2604, 0.0395, 0.5]], "relaxed_in": "r²SCAN", "starting_structure": "a calculated one from the Materials Project"}, "values": {"sites": {"Yb1": {"Vzz_1e21_V_per_m2": null}, "Yb2": {"Vzz_1e21_V_per_m2": null}, "Ni1": {"Vzz_1e21_V_per_m2": 2.4, "asymmetry": 0.16, "Vzz_axis": "at right angles to c (towards a neighbouring P)", "isotope": "61Ni", "quadrupole_coupling_size_MHz": 9.39, "highest_NQR_line_MHz": 4.72}, "Ni2": {"Vzz_1e21_V_per_m2": 1.18, "asymmetry": 0.62, "Vzz_axis": "at right angles to c", "isotope": "61Ni", "quadrupole_coupling_size_MHz": 4.62, "highest_NQR_line_MHz": 2.45}, "Ni3": {"Vzz_1e21_V_per_m2": 2.18, "asymmetry": 0.39, "Vzz_axis": "at right angles to c (towards a neighbouring P)", "isotope": "61Ni", "quadrupole_coupling_size_MHz": 8.54, "highest_NQR_line_MHz": 4.38}, "Ni4": {"Vzz_1e21_V_per_m2": 1.23, "asymmetry": 0.34, "Vzz_axis": "along c", "isotope": "61Ni", "quadrupole_coupling_size_MHz": 4.83, "highest_NQR_line_MHz": 2.46}, "P1": {"Vzz_1e21_V_per_m2": 3.57, "asymmetry": 0.0}, "P2": {"Vzz_1e21_V_per_m2": -2.47, "asymmetry": 0.61}, "P3": {"Vzz_1e21_V_per_m2": 1.25, "asymmetry": 0.11}}}, "ground_state": {"method": "r²SCAN", "program": "our DFT code", "energy_above_hull_meV_per_atom": 0, "magnetic_order": "none"}, "notes_on_the_results": {"notes": ["In 10²¹ V/m², Vzz comes out as −1.5 (asymmetry 0.00) at Yb1 and −3.25 (asymmetry 0.00) at Yb2. That isn't given as a value, since the f shell may be partly filled, and this calculation can't be relied on for which of its orbitals are filled.", "By Löwdin's projections, Ni1's d orbitals hold 8.89 electrons, and dxy + dx²−y² − (dxz + dyz)/2 − dz² is +0.08, with z along the axis of Vzz; Ni3's d orbitals hold 8.88 electrons, and dxy + dx²−y² − (dxz + dyz)/2 − dz² is +0.06, with z along the axis of Vzz; Ni4's d orbitals hold 8.90 electrons, and dxy + dx²−y² − (dxz + dyz)/2 − dz² is +0.03, with z along the axis of Vzz. These counts move charge from anions to cations, so they compare only between sites with like neighbours, and to about 0.03 electron. A positive imbalance makes Vzz more positive, but uneven p orbitals, which aren't counted, often outweigh it.", "At P1, P2 and P3, a coarser mesh of k-points may change the gradient by up to a quarter, or by 0.04 × 10²¹ V/m² where it is small."]}, "run_times": {"this_property": ["Our DFT code, r²SCAN single point with electric field gradients, 2 runs (21 atoms): 81 s (504 k-points) and 1.9 min (882 k-points) on 16 vCPUs (AMD EPYC).", "Our DFT code, r²SCAN single point (21 atoms, 504 k-points): 82 s on 16 vCPUs (AMD EPYC).", "Together these used 74 vCPU-minutes."]}}